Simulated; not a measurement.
{"formula": "Ba3Au2Al2", "space_group": "Immm", "property": "Bader charges", "method": {"name": "r²SCAN, with Bader's analysis of the density", "program": "our DFT code", "known_error": "In our tests on over 100 crystals, our DFT code's and VASP's mean charges of an element differed by 0.01 e in the median, and by about 0.3 e at most, in perchlorates, where our DFT code's match a calculation with all the electrons."}, "notes": ["Sites are numbered by element in the order of the structure's list, and are given only where an element's atoms differ by 0.05 e or more.", "A Bader charge is not an oxidation state: in a salt it's usually smaller, and in an alloy it also counts how the atoms share the space.", "Our own script averages the atoms' charges, and gives any maximum of the density on a bond between two like atoms of a non-metal or metalloid to those atoms.", "Electrons between the atoms, as in an electride, count as an atom's unless the density has a maximum there.", "The values leave out spin–orbit coupling."], "structure": {"cell": {"a": 4.67, "b": 5.218, "c": 18.667}, "sites": [["Ba", "2a", 0, 0, 0], ["Ba", "4j", 0.5, 0, 0.1893], ["Au", "4j", 0.5, 0, 0.3696], ["Al", "4i", 0, 0, 0.4293]], "relaxed_in": "r²SCAN", "starting_structure": "a calculated one from the Alexandria database"}, "values": {"mean_charges_e": {"Ba": 1.15, "Au": -2.05, "Al": 0.32}, "charges_of_unlike_sites_e": {"Ba1": 1.23, "Ba2": 1.12}, "mean_basin_volumes_Å3": {"Ba": 31.8, "Au": 43.2, "Al": 22.8}}, "ground_state": {"method": "r²SCAN", "program": "our DFT code", "energy_above_hull_meV_per_atom": 80, "magnetic_order": "none"}, "run_times": {"this_property": ["Our DFT code, r²SCAN single point with Bader charges (7 atoms, 392 k-points): 27 s on 4 vCPUs (AMD EPYC)."]}}